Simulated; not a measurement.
{"formula": "PbFeGe3O7(OH)2·H2O", "space_group": "P2_1/m", "property": "band gap and magnetic moments under pressure", "method": {"name": "r²SCAN+U (U = 2.5 eV on Fe), from cells of slightly less and more volume with the shape and atoms relaxed, at 0 K", "program": "dft", "known_error": "In our tests of r²SCAN on nine mostly stiff crystals without moments, the gap's dE/d ln V was on average 1.0 eV from the measured one and its dE/dP 7 meV per GPa, though a soft crystal's error per GPa can be many times that, and those tests say nothing of a magnet's slopes."}, "notes": ["The slopes leave out spin–orbit coupling, which can change them.", "The remaining notes are on the crystal's structure and ground state.", "In our tests on oxides, the gap in r²SCAN with a U missed measured ones by 0.5 eV on average, and was about as often too wide as too narrow.", "With spin–orbit coupling a gap in r²SCAN+U is usually too narrow, so it needn't be nearer the real one than the gap without.", "r²SCAN+U can choose the wrong magnetic order, or give one to a crystal that really has none."], "caution": "The crystal's structure or ground state is in some doubt; see the notes after the results.", "values": {"gap_slope_with_pressure_meV_per_GPa": 12.7, "gap_slope_with_log_volume_eV": -1.3, "least_direct_gap_slope_with_log_volume_eV": -1.33, "log_moment_slope_with_log_volume": 0.01, "hydrostatic_bulk_modulus_GPa": 102}, "structure": {"cell": {"a": 5.414, "b": 13.59, "c": 5.91, "beta": 111.95}, "sites": [["Pb", "2e", 0.3234, 0.25, 0.149], ["Fe", "2a", 0, 0, 0], ["Ge", "2d", 0.5, 0, 0.5], ["Ge", "4f", 0.0023, 0.629, 0.4639], ["O", "2e", 0.0735, 0.25, 0.4739], ["O", "2e", 0.6834, 0.25, 0.9559], ["O", "4f", 0.1387, 0.1129, 0.8514], ["O", "4f", 0.1596, 0.0616, 0.3749], ["O", "4f", 0.3469, 0.6111, 0.5999], ["O", "4f", 0.3965, 0.5565, 0.1893], ["H", "4f", 0.3457, 0.6906, 0.1447], ["H", "4f", 0.4552, 0.0601, 0.867]], "relaxed_in": "r²SCAN+U (U = 2.5 eV on Fe)", "starting_structure": "a measured one from the Crystallography Open Database"}, "ground_state": {"method": "r²SCAN+U", "program": "dft", "energy_above_hull_meV_per_atom": 0, "band_gap_eV": 2.69, "band_gap_with_spin_orbit_eV": 2.48, "magnetic_order": "antiferromagnetic"}, "notes_on_the_results": {"notes": ["With 2% less and more volume (steps of 0.02 in ln V), and the shape and atoms relaxed, in the same magnetic order, the pressure changes by +2.14 and −1.93 GPa, which is a bulk modulus of 102 GPa. Each 1% of volume changes a by 0.30%, b by 0.24% and c by 0.44%, and the angles too.", "The r²SCAN+U gap changes by +27 meV when squeezed and by −25 meV when stretched, so dE/d ln V is −1.30 eV and dE/dP is 12.7 meV per GPa.", "The least direct gap changes by +28 meV when squeezed and by −25 meV when stretched, so its dE/d ln V is −1.33 eV and its dE/dP is 13.1 meV per GPa.", "The integral of the spin density's size, which is 0.21 μB per atom, changes by −0.02% when squeezed and by +0.01% when stretched, so d ln m/d ln V is 0.01.", "The remaining notes are on the crystal's structure and ground state.", "The ground state's band edges weren't searched for again with spin–orbit coupling, so its gap with that may be too wide."]}, "run_times": {"this_property": ["r²SCAN+U relaxation in a fixed cell, 7 runs (76 atoms, 48 k-points, spin-polarised): from 74 s (2 steps) to 4.1 min (7 steps) on 16 vCPUs (AMD EPYC), summing to 16 min.", "r²SCAN+U single point with band energies, 3 runs (76 atoms, 48 k-points, bands at 33 k-points, spin-polarised): 72 to 87 s each on 16 vCPUs (AMD EPYC), summing to 3.9 min.", "Together these used 5.4 vCPU-hours."]}}